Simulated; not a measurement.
{"formula": "GeVO2", "space_group": "C2/m", "property": "altermagnetism and spin splitting", "method": {"name": "r²SCAN+U (U = 1 eV on V)", "program": "dft", "known_error": "Its classing of a given order agreed with a second analysis for all 137 antiferromagnets in our tests, so it is as sure as the calculated order and structure."}, "notes": ["These values belong to the calculated collinear order, which may well not be the real one, and another order would have others.", "The remaining notes are on the crystal's structure and ground state.", "r²SCAN+U can choose the wrong magnetic order, or give one to a crystal that really has none.", "With a U, an order of the d orbitals can distort a crystal far more than it really does."], "caution": "The crystal's structure or ground state is in some doubt; see the notes after the results.", "structure": {"cell": {"a": 5.191, "b": 2.938, "c": 6.555, "beta": 104.27}, "sites": [["Ge", "2a", 0, 0, 0], ["V", "2d", 0, 0.5, 0.5], ["O", "4i", 0.108, 0, 0.333]], "relaxed_in": "r²SCAN+U (U = 1 eV on V)", "starting_structure": "a calculated one from the Alexandria database"}, "values": {"is_altermagnet": false, "largest_spin_moment_within_a_sphere_μB": 1.48}, "ground_state": {"method": "r²SCAN+U", "program": "dft", "energy_above_hull_meV_per_atom": 180, "magnetic_order": "antiferromagnetic"}, "notes_on_the_results": {"notes": ["In the calculated order, spins are parallel out to 2.94 Å, and opposed in all of the V–V pairs at 2.98 Å. The real crystal's pattern can be another.", "It isn't an altermagnet, since a translation takes one spin's atoms to the other's, which makes the two spins' bands the same at every k-point. None of the orders that were searched is one.", "The remaining notes are on the crystal's structure and ground state.", "The crystal's relaxation began in space group R-3m with 4 atoms in the primitive cell, and didn't keep that symmetry.", "Against the structure on which the magnetic orders were first compared, the lowest one's relaxation strains the crystal by up to 1.4%.", "The crystal comes out as a metal with its U, which suits insulators: a U favours moments, and an order of charges or orbitals that would open a gap can be missed."]}}